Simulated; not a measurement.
{"formula": "HfFeGe2", "space_group": "Pbam", "property": "magnetic ground state among collinear orders", "method": {"name": "r²SCAN", "program": "dft", "known_error": "On metals of V to Ni other than oxides and halides in our tests, it told rightly whether a magnet has a net moment or is an antiferromagnet in 82 of 96, made strong magnets' net moments 14% too large on average, and gave moments to 13 of 22 that have no magnetic order. Its competing phases and elements may have used any of our builds. Put on one zero, their energies agreed within 0.13 meV per atom in nine of ten, but about one magnetic run in fifty ended in another state."}, "notes": ["The moments are spins alone, and a site's is that within a sphere whose radius is about 0.4 of its atom's shortest bond.", "A label such as Hf2 counts that element's sites, in the structure's order.", "The values with spin–orbit coupling rest on a further run, with no atom moved and the spins started along c. All the others leave it out.", "r²SCAN puts the magnetic metals Cr, Fe and Co too low in energy beside many of their compounds, so one that has been made can seem unstable, most of all where that element is among its competing phases.", "Plain r²SCAN's moments in the antiferromagnetic metals that we tested were about right where the measured ones are large, but 1 to 2 μB too high where those are about 2 μB or less. Plain r²SCAN also gives moments, small or large, to many metals that have no magnetic order."], "caution": "Some of these results are doubtful; see the notes after them.", "values": {"magnetic_order": "antiferromagnetic", "kind_of_order_is_decided_in_this_method": true, "net_moment_μB_per_formula_unit": 0.0, "site_moments_μB": {"Hf2": [0.09, -0.09], "Fe1": [2.52, -2.52], "Fe2": [2.34, -2.34]}, "with_spin_orbit": {"sizes_of_spin_moments_μB": {"Fe": {"from": 2.33, "to": 2.51}}}, "without_it_on_the_same_k_points": {"sizes_of_spin_moments_μB": {"Fe": {"from": 2.33, "to": 2.52}}}, "list_of_orders": [{"order": "the ground state's order (spins opposed in none of the Fe1–Fe2 pairs at 2.59 Å, all of the Fe1–Fe1 pairs at 3.95 Å, all of the Fe2–Fe2 pairs at 4.00 Å and none at 4.62 Å)", "energy_meV_per_magnetic_atom": -25}, {"order": "spins opposed in none of the Fe1–Fe2 pairs at 2.59 Å, all of the Fe1–Fe1 pairs at 3.95 Å, none of the Fe2–Fe2 pairs at 4.00 Å and none at 4.62 Å", "energy_meV_per_magnetic_atom": -5.3}, {"order": "spins opposed in none of the Fe1–Fe2 pairs at 2.59 Å, none of the Fe1–Fe1 pairs at 3.95 Å, all of the Fe2–Fe2 pairs at 4.00 Å and none at 4.62 Å", "energy_meV_per_magnetic_atom": -2.7}, {"order": "parallel spins", "energy_meV_per_magnetic_atom": 0}, {"order": "spins opposed in all of the Fe1–Fe2 pairs at 2.59 Å, all of the Fe1–Fe1 pairs at 3.95 Å, all of the Fe2–Fe2 pairs at 4.00 Å and all at 4.62 Å", "energy_meV_per_magnetic_atom": 87}]}, "structure": {"cell": {"a": 9.261, "b": 10.084, "c": 7.98}, "sites": [["Hf", "4g", 0.1684, 0.1821, 0], ["Hf", "8i", 0.1717, 0.4525, 0.2468], ["Fe", "4e", 0, 0, 0.2453], ["Fe", "8i", 0.0817, 0.7543, 0.2474], ["Ge", "4g", 0.0394, 0.6185, 0], ["Ge", "4g", 0.1319, 0.9009, 0], ["Ge", "4h", 0.0396, 0.6213, 0.5], ["Ge", "4h", 0.1256, 0.9041, 0.5], ["Ge", "8i", 0.1708, 0.1825, 0.3435]], "relaxed_in": "r²SCAN", "starting_structure": "a calculated one from the Materials Project"}, "ground_state": {"method": "r²SCAN", "program": "dft", "energy_above_hull_meV_per_atom": 17}, "notes_on_the_results": {"notes": ["By their coarse meshes of k-points, the list's energies can be several meV off.", "Spins are parallel out to 2.59 Å, and opposed in all of the Fe1–Fe1 pairs at 3.91 Å and in all of the Fe2–Fe2 pairs at 3.95 Å. The spins form alternating (001) layers, 4.0 Å apart.", "This is the lowest state found from 69 collinear starts. The list's distances and energies, per Fe, are from rougher runs with fewer k-points, on the structure relaxed from parallel spins. With the two compared states relaxed and with the full k-points, this state lies 33 meV per Fe below parallel spins. The list leaves out further states, from +4.6 up."]}}